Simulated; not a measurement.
{"molecule": "Ge(NMe2)2", "what": "The cross section and rate for the ionisation of bis(dimethylamido)germanium by electrons, with its polarisability, in the gas", "formula": "C4H12GeN2", "ligands": {"NMe2": "dimethylamido"}, "about": "Each species is calculated as one molecule in vacuum, in its lowest form found. Molecules are chosen to fill series, and some have never been made.", "series": ["The ions of M(NMe2)2, in the gas", "The ions of Ge(NMe2)X, in the gas", "The ions of GeX2, in the gas", "The ions of GeHₙ(NMe2)2, in the gas", "The ions of GeH₂₋ₙ(NMe2)ₙ, in the gas", "The ions of GeMe₂₋ₙ(NMe2)ₙ, in the gas", "The ions of GeClₙ(NMe2)2, in the gas", "The ions of GeCl₂₋ₙ(NMe2)ₙ, in the gas", "The ions of Ge(NMe2)ₙ, in the gas"], "method": {"structure": "The lowest form found of the neutral, a singlet, from starts that the learned potential OrbMol-v2 proposed. It was relaxed in ωB97X-D3(BJ), in PySCF.", "cross_section": "The binary-encounter-Bethe (BEB) model of Kim and Rudd (Phys. Rev. A 50, 3954), a formula with no fitted constant, on the binding and kinetic energies of Hartree–Fock orbitals from PySCF 2.15.1. Those are in def2-TZVP. The level with the largest share (89%) of the orbital that ωB97X-D3(BJ)'s ion lacks is moved to ωB97M-V's vertical ionisation energy, as is any that lies above that, and the others keep Hartree–Fock's energies, which are often too deep. The rates depend strongly on those levels, so they're rougher than the peak. It's the total over all the ions that a collision gives, but leaves out excitation followed by autoionisation. Orbitals of like energies are listed together. Atoms beyond Ne have that basis uncontracted, and SBKJC core potentials, after Huo and Kim (Chem. Phys. Lett. 319, 576). Ionisation from those cores is left out.", "on_G₀W₀'s_levels": "The same sum, on ωB97X-D3(BJ)'s orbitals in that basis, with their binding energies from PySCF's G₀W₀ (density-fitted, by analytic continuation), and with no level moved. Each estimates a band of the photoelectron spectrum, without spin–orbit coupling, though beyond about 20 eV a real band often breaks up into satellites. Levels that DFT puts deeper than 40 eV only keep DFT's energies, and are marked so. A level's make-up is Löwdin's, in the free atoms' orbitals.", "dipole_and_polarisability": "ωB97M-V without its VV10 term, in PySCF, with all electrons in x2c-TZVPPall and diffuse functions. The polarisability is the electronic part alone, from the dipole in small static fields."}, "checks_against_measurements": ["On 13 measured peak cross sections of main-group molecules (etchants, CO2 and halides of Si, Ga, Ge and Sn), BEB on Hartree–Fock's levels is off by a mean of 1.54 Å² (20.6%), and it misses the limits that were set beforehand (20% in values, 50% in their differences, and 85% of those with the right sign). Its mean signed error is -9.8%, and its largest is 3.71 Å². Its differences between related molecules are 38% off, and 10 of the 11 that are clearly not zero have the right sign. On those 13, BEB on G₀W₀'s levels is off by 22.7%, and misses the limits too. On 7 more (alcohols, oxides of nitrogen and C2H2), which are too few to judge, the two are off by 12.5% and 20.6%, or 16.1% and 19.5% with a rough value for SiMe4.", "The rates, and the cross sections away from the peak, aren't checked.", "On 240 measured photoelectron bands up to 20 eV, of 50 small closed-shell molecules with no metal (matched in order), G₀W₀ is off by a mean of 0.24 eV (1.6%) and at most 1.0 eV, which passes the limit of 3% that was set beforehand. On 58 measured first bands of closed shells, many with heavy atoms, G₀W₀ is off by a mean of 0.15 eV (1.3%) and at most 0.5 eV, which passes the limit of 3% that was set beforehand. Radicals' aren't checked.", "On 16 measured polarisabilities (of hydrides, halides, three metallocenes and OsO4), ωB97M-V is off by a mean of 0.31 Å³ (3.6%), which passes the limit of 6% that was set beforehand, as do its trends. It had no case like this one, so this counts as unchecked."], "doubts": ["Some of these results are doubtful; see the notes after them."], "vertical_ionisation_energy_eV": {"ωB97M-V": 7.71, "PBE0-D3(BJ)": 7.41, "r²SCAN-D4": 7.25, "B2GP-PLYP-D3(BJ)": 7.65, "CCSD(T)": 7.7}, "Hartree–Fock_orbitals_[binding_eV,kinetic_eV,electrons]": [[8.6, 34.2, 2, "moved to the ionisation energy"], [9.6, 29.3, 2], [9.9, 35.8, 2], [12.5, 38.6, 2], [13.6, 33.1, 2], [13.9, 33.6, 2], [14.6, 27.4, 6], [15.9, 34.7, 2], [16.3, 32.6, 2], [16.7, 26.8, 4], [17.1, 28.1, 2], [18.7, 27.8, 2], [22.4, 39.1, 2], [23.3, 34.3, 2], [25.7, 36.8, 4], [32.2, 46.2, 4], [306.0, 436.0, 8], [422.7, 601.9, 4]], "BEB_cross_section_Å²": {"8 eV": 0.0669, "10 eV": 0.619, "12 eV": 1.63, "15 eV": 3.31, "20 eV": 7.29, "30 eV": 13.3, "50 eV": 18.2, "70 eV": 19.1, "100 eV": 18.5, "200 eV": 14.5, "500 eV": 8.45, "1000 eV": 5.1}, "its_peak": {"eV": 72, "Å²": 19.1}, "BEB_rate_coefficient_for_Maxwellian_electrons_m³_per_s": {"kT = 2 eV": {"value": 8.6e-16, "with_the_methods'_highest_and_lowest_ionisation_energies": [8.6e-16, 1.1e-15]}, "kT = 3 eV": {"value": 5.3e-15, "with_the_methods'_highest_and_lowest_ionisation_energies": [5.3e-15, 6e-15]}, "kT = 5 eV": {"value": 2.9e-14, "with_the_methods'_highest_and_lowest_ionisation_energies": [2.9e-14, 3.1e-14]}, "kT = 10 eV": {"value": 1.4e-13, "with_the_methods'_highest_and_lowest_ionisation_energies": [1.4e-13, 1.4e-13]}}, "on_G₀W₀'s_levels": {"G₀W₀_levels_[binding_eV,kinetic_eV,electrons,make-up]": [[7.9, 40.4, 2, "66% N 2p"], [9.0, 35.2, 2, "58% N 2p"], [9.1, 27.1, 2, "34% Ge 4p, 25% N 2p"], [11.6, 39.8, 2, "42% N 2p, 25% C 2p"], [13.0, 33.8, 4, "54% C 2p, 34% H 1s"], [13.8, 27.8, 6, "54% C 2p, 34% H 1s"], [14.7, 35.6, 2, "49% C 2p, 28% N 2p"], [15.2, 32.6, 2, "49% C 2p, 26% N 2p"], [15.4, 27.4, 4, "50% C 2p, 24% H 1s"], [15.7, 28.9, 2, "45% C 2p, 25% N 2p"], [17.1, 28.6, 2, "30% C 2p, 29% N 2p"], [19.9, 40.4, 2, "32% H 1s, 23% C 2s"], [20.6, 34.1, 2, "24% H 1s, 23% C 2s"], [22.8, 38.0, 4, "48% C 2s, 31% H 1s"], [27.3, 46.9, 4, "44% N 2s, 25% C 2s"], [280.0, 435.5, 8, "99% C 1s", "DFT's"], [391.7, 601.4, 4, "100% N 1s", "DFT's"]], "BEB_cross_section_Å²": {"8 eV": 0.0186, "10 eV": 0.739, "12 eV": 1.84, "15 eV": 3.97, "20 eV": 8.67, "30 eV": 15.3, "50 eV": 20.4, "70 eV": 21.3, "100 eV": 20.5, "200 eV": 15.9, "500 eV": 9.22, "1000 eV": 5.55}, "its_peak": {"eV": 70, "Å²": 21.3}, "BEB_rate_coefficient_for_Maxwellian_electrons_m³_per_s": {"kT = 2 eV": 9.7e-16, "kT = 3 eV": 6.1e-15, "kT = 5 eV": 3.4e-14, "kT = 10 eV": 1.6e-13}, "agreement": "Its first level, at 7.90 eV, is 3% above ωB97M-V's vertical ionisation energy. Its peak is 11% above that on Hartree–Fock's levels, and its rate at kT = 3 eV is 16% above theirs."}, "in_ωB97M-V": {"dipole_moment_D": 0.94, "mean_polarisability_Å³": 15.7}, "atoms_in_ωB97X-D3(BJ)_Å": "Ge 0.000 0.000 0.000; C 2.575 -0.323 -1.450; N 1.310 0.351 -1.244; C 1.177 1.564 -2.030; H 3.410 0.400 -1.376; H 2.735 -1.092 -0.684; H 2.645 -0.802 -2.446; H 0.247 2.091 -1.763; H 1.139 1.349 -3.115; H 2.024 2.256 -1.856; C -0.327 -2.344 1.533; N 0.242 -1.797 0.315; C 0.779 -2.813 -0.567; H 0.446 -2.810 2.174; H -1.089 -3.117 1.314; H -0.809 -1.546 2.120; H 0.045 -3.630 -0.699; H 0.989 -2.393 -1.560; H 1.710 -3.268 -0.176", "notes_on_the_results": {"doubts": ["In the reference determinant of B2GP-PLYP-D3(BJ), Ge(NMe2)2⁺ at the neutral's structure is a mixture of spins (⟨S²⟩ is 0.93, against 0.75 for a pure doublet), which makes B2GP-PLYP-D3(BJ) less sure."]}, "run_times": ["ωB97X-D3(BJ) relaxations of a neutral species, with its vibrations, and its single points in four functionals and with spin–orbit coupling, and its ions at that structure, its Hartree–Fock orbitals and its dipole in small fields, in PySCF (19 atoms): 777 s on 8 vCPUs (AMD EPYC).", "ωB97X-D3(BJ) single points of a neutral and its cation, with the neutral's Hartree–Fock orbitals and G0W0 levels, in PySCF (19 atoms): 105 s on 8 vCPUs (Intel Xeon)."]}